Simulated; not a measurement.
{"formula": "CoAl2", "space_group": "P4/mmm", "property": "optical response and colour of a metal", "method": {"name": "r²SCAN", "program": "dft", "known_error": "In our tests on 21 metals, its reflectance near 633 nm missed the measured one by 4 percentage points in the median, but by 19 to 28 in copper, TiN and AuAl₂, and in an earlier test by 38 in VN."}, "notes": ["The spectrum is that of independent particles, without local fields or spin–orbit coupling. The free electrons' damping isn't calculated, but taken as 0.1 eV. The transitions between bands are smeared by 0.1 eV, and their lifetimes, which would smooth peaks and dips, are left out.", "A reflectance is a flat surface's at normal incidence, and the colour is that of its mirror reflection in daylight. They and ε are means over polarisations. The film is free-standing and has that mean ε, and the sunlight is AM1.5G. The sphere is far smaller than the wavelength, and a value for a range is a mean over photon energy. The dip is the lowest clear local minimum from 390 to 750 nm, and its place is only rough.", "The lowest plasmon is taken as the first energy at which ε₁ rises through zero with an ε₂ under 2, or under 5 if that zero is sharp. The strongest peak of energy loss can lie far higher. Over 8 eV ε₁ often grazes zero, so the plasmon can be many eV wide, and another zero could have counted. Its energy hasn't been tested against measurement.", "The remaining notes are on the crystal's structure and ground state.", "r²SCAN puts the magnetic metals Cr, Fe and Co too low in energy beside many of their compounds, so one that has been made can seem unstable, most of all where that element is among its competing phases."], "caution": "The crystal's structure or ground state is in some doubt; see the notes after the results.", "structure": {"cell": {"a": 4.086, "c": 2.627}, "sites": [["Co", "1a", 0, 0, 0], ["Al", "2e", 0, 0.5, 0.5]], "relaxed_in": "r²SCAN", "starting_structure": "a calculated one from the Alexandria database"}, "values": {"unscreened_plasma_energy_of_free_electrons_eV": 5.9, "least_unscreened_plasma_energy_over_polarisations_eV": 4.7, "polarisation_of_plasmon_and_onset": "across c", "lowest_plasmon_eV": 17.3, "interband_onset_eV": null, "reflectance_percent": {"450 nm": 34, "550 nm": 29, "633 nm": 30, "650 nm": 32}, "permittivity_at_633_nm": {"ε1": 3.1, "ε2": 5.6}, "dip_in_reflectance": {"wavelength_nm": 590, "reflectance_percent": 29}, "interband_ε2": {"0.5 eV": 2.7, "0.75 eV": 4.5, "1 eV": 7.2, "1.25 eV": 8.2, "1.5 eV": 4.7, "2 eV": 5.3, "3 eV": 8.0, "5 eV": 13}, "colour_CIELAB": {"L*": 62, "a*": 1, "b*": -6, "C*": 6}, "sunlight_absorbed_by_an_opaque_piece_percent": 48, "daylight_through_a_10_nm_film_percent": 52, "width_of_hyperbolic_range_eV": 0.08, "absorption_of_a_small_sphere_in_water_um2_per_um3": {"400 to 700 nm": 17, "700 to 1350 nm": 12}, "mean_interband_ε2_from_800_to_2500_nm": 5.8}, "ground_state": {"method": "r²SCAN", "program": "dft", "energy_above_hull_meV_per_atom": 79, "magnetic_order": "none"}, "notes_on_the_results": {"notes": ["The free electrons' plasma energy is 5.90 eV (6.4 across c and 4.7 along c). The plasmon is given for light polarised across c, where the crystal conducts best. That polarisation's ε₁ first rises through zero at 1.94 eV, but with an ε₂ of 4.9 that is too damped to count as a plasmon. With such a loss a zero counts only if its width is under a fifth of its energy, and this one's width is 0.60 eV. The lowest zero that is sharp, or has little loss, is the plasmon at 17.30 eV.", "Up to 8 eV, the mean ε₂ of the transitions between bands has local peaks of 8.6 at 1.2 eV, 21 at 4.0 eV and 16 at 4.7 eV. For light polarised across c, the ε₂ of the transitions between bands is already over 1 at 0.3 eV, the lowest energy that is looked at, so no onset is given. A clear window, in which it stays under 1 just above the plasmon, is looked for only where the plasmon lies under 5 eV.", "At 633 nm, depending on the polarisation, it reflects 29% across c and 31% along c, a contrast of 2 points.", "Between 0.5 and 5 eV, a small sphere of it in water absorbs with its most prominent peak at 1.76 eV, where its cross-section for each volume is 29 μm² per μm³ and ε is −3.3 + 4.7i for the polarisation that absorbs most. By 5 eV that cross-section has risen further, to 42. The sphere's plasmon needs ε₁ near −3.5 and a small ε₂.", "From 1.61 eV to 1.69 eV the crystal is hyperbolic: ε₁ is negative for one polarisation and positive for another, and in both larger in size than ε₂. The loss matters least at 1.67 eV, where ε is −5.4 + 4.8i across c and 6.1 + 5.3i along c. Its lower end is set by the positive ε₁, and just beyond it ε is 5.2 + 5.3i along c. Its upper end is set by the negative ε₁, and just beyond it ε is −4.7 + 4.7i across c.", "The remaining notes are on the crystal's structure and ground state.", "The crystal's relaxation began in space group I4/mcm with 6 atoms in the primitive cell, and ended within 0.03 Å of the higher symmetry of space group P4/mmm.", "Another structure of this formula, one from Alexandria in space group Fd-3m, lies 34 meV per atom below the crystal."]}, "run_times": {"this_property": ["r²SCAN single point with independent-particle optics (3 atoms, 1,296 k-points, 648-point k-mesh for the optics, 33 bands, k·p interpolation between the k-points): 26 s on 4 vCPUs (Intel Xeon)."]}}